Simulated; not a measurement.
{"material": "amorphous Pr₂Zr₂O₇ on GaN", "family": "amorphous insulators on GaN and silicon carbide", "design": {"channel": "GaN", "host": "Zr", "guest": "Pr", "share": 0.5, "nitrogen": 0}, "what": "one periodic stack of amorphous Pr₂Zr₂O₇ and GaN(0001), with two interfaces", "formula": "Ga120Pr18Zr18H18N120O72", "method": "Quenched from the melt with the learned potential PET-MAD, and partly relaxed in r²SCAN (our DFT code) with the channel's inner planes held. The barriers use this stack's line-up, HSE06 edges for the channel, and dielectric-dependent PBE0 edges for the vibrating glass. The channel is two mirrored halves, whose backs are capped with hydrogen and face each other across a gap.", "check_against_measurements": {"summary": "Barriers for holes were compared with 18 photoemission values from three groups, mostly of simple oxides on GaN. A change of insulator within one group's values was 0.63 eV off, against 1.03 eV for predicting no change, but among the metal oxides alone it was hardly better than predicting no change. Barriers for electrons failed the same check (1.6 eV off, no better than no change), and oxynitrides, the interface's own dipole and the other properties are unchecked.", "properties": {"barrier for holes": {"bar": "missed, with an error in a change of 0.63 eV, where 0.5 was allowed and predicting no change gives 1.03", "least_change_taken_as_resolved": "0.65 eV"}}, "failed": {"barrier for electrons": "an error in a change of 1.63 eV, against a bar of 0.50 and 1.60 for predicting no change"}}, "known_limit": "Against 12 measured cases on GaN and SiC, ten of this method's conduction edges were within about 0.8 eV, as often high as low. MgO's was about 3 eV too low, and that of an oxide of Al and Ti 1.5 eV too high. So a change in the barrier for electrons between insulators was no better than predicting none. Where our DFT code holds a lanthanide's 4f shell in the core, it uses pslibrary's PAW files with an added f projector. That projector was set by agreement with VASP, so a repeat in VASP isn't wholly independent.", "caveats": ["The learned potential treated Pr as La. DFT has Pr with its 4f shell in the core, so the edges leave out any 4f levels.", "By our own rule, a cell is partly crystallised if its cations' strongest Bragg peak is over half a perfect crystal's. Glassy ones have 0.15 to 0.4 of it, and some lie between.", "The hybrid's gaps of these glasses can miss those of real films by about 2 eV either way. Silica's is 9.9 eV against a measured 8.9 (Afanas'ev and Stesmans, 2000), and MgO's barriers on GaN are 2.3 eV for holes and 0.1 for electrons, against a measured 1.2 and 2.8 (Supardan and colleagues, 2019)."], "against_photoemission": "This very pair wasn't compared. In the check's ZrO₂ on GaN, the insulator's conduction edge over the channel's valence edge is 0.32 eV below one group's measured value, and the barrier for holes is 0.75 eV above one group's measured value. This design may miss by another amount.", "quench_ps": 13.8, "partly_crystallised": false, "strongest_bragg_peak_of_the_cations": 0.31, "barriers_ev": {"electrons": 1.744, "holes": 0.654}, "r2scan_gap_at_one_k_point_ev": 1.853, "largest_force_left_ev_angstrom": 0.782, "structure_from_learned_potential": {"lattice_angstrom": [[9.567, 5.524, 0.0], [-9.567, 5.524, 0.0], [0.0, 0.0, 46.107]], "sites_fractional": [["Ga", 0.9987, 0.4974, 0.6079], ["Ga", 0.1689, 0.8332, 0.6009], ["Ga", 0.0024, 0.0016, 0.609], ["Ga", 0.1693, 0.3328, 0.6106], ["Ga", 0.3394, 0.6678, 0.6084], ["Ga", 0.3355, 0.1659, 0.6106], ["Ga", 0.5015, 0.4999, 0.6136], ["Ga", 0.6689, 0.8345, 0.6065], ["Ga", 0.5019, 0.9957, 0.6086], ["Ga", 0.6678, 0.3372, 0.6083], ["Ga", 0.8345, 0.6628, 0.6079], ["Ga", 0.8346, 0.1673, 0.6006], ["N", 0.1689, 0.665, 0.5947], ["N", 0.3374, 1.0, 0.5944], ["N", 0.1686, 0.166, 0.5954], ["N", 0.3355, 0.4987, 0.596], ["N", 0.5024, 0.8329, 0.5932], ["N", 0.4991, 0.3342, 0.5957], ["N", 0.6675, 0.6647, 0.5954], ["N", 0.8372, 0.0014, 0.5933], ["N", 0.6661, 0.1668, 0.5946], ["N", 0.8351, 0.4998, 0.5934], ["N", 0.0009, 0.8334, 0.5944], ["N", 0.0037, 0.3332, 0.5941], ["Ga", 0.1674, 0.665, 0.5514], ["Ga", 0.3356, 0.0024, 0.5515], ["Ga", 0.1675, 0.1672, 0.553], ["Ga", 0.3346, 0.4993, 0.5533], ["Ga", 0.4999, 0.8331, 0.5516], ["Ga", 0.4994, 0.3344, 0.5532], ["Ga", 0.6653, 0.6646, 0.5528], ["Ga", 0.8339, 0.9987, 0.5509], ["Ga", 0.665, 0.1671, 0.5514], ["Ga", 0.8332, 0.4999, 0.5517], ["Ga", 0.9983, 0.8332, 0.5513], ["Ga", 0.0028, 0.3349, 0.5514], ["N", 0.0, 0.5, 0.5383], ["N", 0.1667, 0.8333, 0.5383], ["N", 0.0, 0.0, 0.5383], ["N", 0.1667, 0.3333, 0.5383], ["N", 0.3333, 0.6667, 0.5383], ["N", 0.3333, 0.1667, 0.5383], ["N", 0.5, 0.5, 0.5383], ["N", 0.6667, 0.8333, 0.5383], ["N", 0.5, 0.0, 0.5383], ["N", 0.6667, 0.3333, 0.5383], ["N", 0.8333, 0.6667, 0.5383], ["N", 0.8333, 0.1667, 0.5383], ["Ga", 0.0, 0.5, 0.4959], ["Ga", 0.1667, 0.8333, 0.4959], ["Ga", 0.0, 0.0, 0.4959], ["Ga", 0.1667, 0.3333, 0.4959], ["Ga", 0.3333, 0.6667, 0.4959], ["Ga", 0.3333, 0.1667, 0.4959], ["Ga", 0.5, 0.5, 0.4959], ["Ga", 0.6667, 0.8333, 0.4959], ["Ga", 0.5, 0.0, 0.4959], ["Ga", 0.6667, 0.3333, 0.4959], ["Ga", 0.8333, 0.6667, 0.4959], ["Ga", 0.8333, 0.1667, 0.4959], ["N", 0.1667, 0.6667, 0.482], ["N", 0.3333, 1.0, 0.482], ["N", 0.1667, 0.1667, 0.482], ["N", 0.3333, 0.5, 0.482], ["N", 0.5, 0.8333, 0.482], ["N", 0.5, 0.3333, 0.482], ["N", 0.6667, 0.6667, 0.482], ["N", 0.8333, 1.0, 0.482], ["N", 0.6667, 0.1667, 0.482], ["N", 0.8333, 0.5, 0.482], ["N", 0.0, 0.8333, 0.482], ["N", 1.0, 0.3333, 0.482], ["Ga", 0.1667, 0.6667, 0.4395], ["Ga", 0.3333, 1.0, 0.4395], ["Ga", 0.1667, 0.1667, 0.4395], ["Ga", 0.3333, 0.5, 0.4395], ["Ga", 0.5, 0.8333, 0.4395], ["Ga", 0.5, 0.3333, 0.4395], ["Ga", 0.6667, 0.6667, 0.4395], ["Ga", 0.8333, 1.0, 0.4395], ["Ga", 0.6667, 0.1667, 0.4395], ["Ga", 0.8333, 0.5, 0.4395], ["Ga", 0.0, 0.8333, 0.4395], ["Ga", 1.0, 0.3333, 0.4395], ["N", 0.0, 0.5, 0.4257], ["N", 0.1667, 0.8333, 0.4257], ["N", 0.0, 0.0, 0.4257], ["N", 0.1667, 0.3333, 0.4257], ["N", 0.3333, 0.6667, 0.4257], ["N", 0.3333, 0.1667, 0.4257], ["N", 0.5, 0.5, 0.4257], ["N", 0.6667, 0.8333, 0.4257], ["N", 0.5, 0.0, 0.4257], ["N", 0.6667, 0.3333, 0.4257], ["N", 0.8333, 0.6667, 0.4257], ["N", 0.8333, 0.1667, 0.4257], ["Ga", 0.0, 0.5, 0.3832], ["Ga", 0.1667, 0.8333, 0.3832], ["Ga", 0.0, 0.0, 0.3832], ["Ga", 0.1667, 0.3333, 0.3832], ["Ga", 0.3333, 0.6667, 0.3832], ["Ga", 0.3333, 0.1667, 0.3832], ["Ga", 0.5, 0.5, 0.3832], ["Ga", 0.6667, 0.8333, 0.3832], ["Ga", 0.5, 0.0, 0.3832], ["Ga", 0.6667, 0.3333, 0.3832], ["Ga", 0.8333, 0.6667, 0.3832], ["Ga", 0.8333, 0.1667, 0.3832], ["N", 0.1667, 0.6667, 0.3693], ["N", 0.3333, 1.0, 0.3693], ["N", 0.1667, 0.1667, 0.3693], ["N", 0.3333, 0.5, 0.3693], ["N", 0.5, 0.8333, 0.3693], ["N", 0.5, 0.3333, 0.3693], ["N", 0.6667, 0.6667, 0.3693], ["N", 0.8333, 1.0, 0.3693], ["N", 0.6667, 0.1667, 0.3693], ["N", 0.8333, 0.5, 0.3693], ["N", 0.0, 0.8333, 0.3693], ["N", 1.0, 0.3333, 0.3693], ["H", 0.3333, 1.0, 0.3472], ["H", 0.1667, 0.1667, 0.3472], ["H", 0.3333, 0.5, 0.3472], ["H", 0.5, 0.8333, 0.3472], ["H", 0.6667, 0.6667, 0.3472], ["H", 0.6667, 0.1667, 0.3472], ["H", 0.8333, 0.5, 0.3472], ["H", 0.0, 0.8333, 0.3472], ["H", 1.0, 0.3333, 0.3472], ["Ga", 0.0016, 0.5078, 0.0004], ["Ga", 0.1645, 0.8382, 0.9999], ["Ga", 0.9943, 0.0032, 1.0], ["Ga", 0.1662, 0.3307, 0.0007], ["Ga", 0.3289, 0.6666, 0.9981], ["Ga", 0.3371, 0.1663, 0.9989], ["Ga", 0.4872, 0.4931, 0.001], ["Ga", 0.6601, 0.8356, 0.9993], ["Ga", 0.4928, 0.995, 0.0015], ["Ga", 0.6706, 0.3505, 0.0009], ["Ga", 0.835, 0.6742, 0.999], ["Ga", 0.8296, 0.1697, 0.9995], ["N", 0.167, 0.6725, 0.0135], ["N", 0.3309, 0.0011, 0.0145], ["N", 0.1671, 0.1642, 0.0134], ["N", 0.3261, 0.5009, 0.0144], ["N", 0.4953, 0.8305, 0.0144], ["N", 0.4987, 0.3342, 0.0146], ["N", 0.6613, 0.6657, 0.0114], ["N", 0.8271, 0.002, 0.0137], ["N", 0.6626, 0.1729, 0.012], ["N", 0.8374, 0.5101, 0.0145], ["N", 0.9965, 0.8379, 0.014], ["N", 0.9987, 0.3362, 0.0126], ["Ga", 0.1676, 0.6679, 0.056], ["Ga", 0.3327, 0.0003, 0.0565], ["Ga", 0.1671, 0.1659, 0.0561], ["Ga", 0.3323, 0.5007, 0.0565], ["Ga", 0.4992, 0.8322, 0.0564], ["Ga", 0.4995, 0.3329, 0.0567], ["Ga", 0.6663, 0.6667, 0.0554], ["Ga", 0.8325, 0.0, 0.0562], ["Ga", 0.6662, 0.1676, 0.0558], ["Ga", 0.8343, 0.5017, 0.0567], ["Ga", 0.9996, 0.8338, 0.0562], ["Ga", 0.0, 0.3338, 0.0559], ["N", 0.0, 0.5, 0.0702], ["N", 0.1667, 0.8333, 0.0702], ["N", 0.0, 0.0, 0.0702], ["N", 0.1667, 0.3333, 0.0702], ["N", 0.3333, 0.6667, 0.0702], ["N", 0.3333, 0.1667, 0.0702], ["N", 0.5, 0.5, 0.0702], ["N", 0.6667, 0.8333, 0.0702], ["N", 0.5, 0.0, 0.0702], ["N", 0.6667, 0.3333, 0.0702], ["N", 0.8333, 0.6667, 0.0702], ["N", 0.8333, 0.1667, 0.0702], ["Ga", 0.0, 0.5, 0.1127], ["Ga", 0.1667, 0.8333, 0.1127], ["Ga", 0.0, 0.0, 0.1127], ["Ga", 0.1667, 0.3333, 0.1127], ["Ga", 0.3333, 0.6667, 0.1127], ["Ga", 0.3333, 0.1667, 0.1127], ["Ga", 0.5, 0.5, 0.1127], ["Ga", 0.6667, 0.8333, 0.1127], ["Ga", 0.5, 0.0, 0.1127], ["Ga", 0.6667, 0.3333, 0.1127], ["Ga", 0.8333, 0.6667, 0.1127], ["Ga", 0.8333, 0.1667, 0.1127], ["N", 0.1667, 0.6667, 0.1265], ["N", 0.3333, 1.0, 0.1265], ["N", 0.1667, 0.1667, 0.1265], ["N", 0.3333, 0.5, 0.1265], ["N", 0.5, 0.8333, 0.1265], ["N", 0.5, 0.3333, 0.1265], ["N", 0.6667, 0.6667, 0.1265], ["N", 0.8333, 1.0, 0.1265], ["N", 0.6667, 0.1667, 0.1265], ["N", 0.8333, 0.5, 0.1265], ["N", 0.0, 0.8333, 0.1265], ["N", 1.0, 0.3333, 0.1265], ["Ga", 0.1667, 0.6667, 0.169], ["Ga", 0.3333, 1.0, 0.169], ["Ga", 0.1667, 0.1667, 0.169], ["Ga", 0.3333, 0.5, 0.169], ["Ga", 0.5, 0.8333, 0.169], ["Ga", 0.5, 0.3333, 0.169], ["Ga", 0.6667, 0.6667, 0.169], ["Ga", 0.8333, 1.0, 0.169], ["Ga", 0.6667, 0.1667, 0.169], ["Ga", 0.8333, 0.5, 0.169], ["Ga", 0.0, 0.8333, 0.169], ["Ga", 1.0, 0.3333, 0.169], ["N", 0.0, 0.5, 0.1829], ["N", 0.1667, 0.8333, 0.1829], ["N", 0.0, 0.0, 0.1829], ["N", 0.1667, 0.3333, 0.1829], ["N", 0.3333, 0.6667, 0.1829], ["N", 0.3333, 0.1667, 0.1829], ["N", 0.5, 0.5, 0.1829], ["N", 0.6667, 0.8333, 0.1829], ["N", 0.5, 0.0, 0.1829], ["N", 0.6667, 0.3333, 0.1829], ["N", 0.8333, 0.6667, 0.1829], ["N", 0.8333, 0.1667, 0.1829], ["Ga", 0.0, 0.5, 0.2253], ["Ga", 0.1667, 0.8333, 0.2253], ["Ga", 0.0, 0.0, 0.2253], ["Ga", 0.1667, 0.3333, 0.2253], ["Ga", 0.3333, 0.6667, 0.2253], ["Ga", 0.3333, 0.1667, 0.2253], ["Ga", 0.5, 0.5, 0.2253], ["Ga", 0.6667, 0.8333, 0.2253], ["Ga", 0.5, 0.0, 0.2253], ["Ga", 0.6667, 0.3333, 0.2253], ["Ga", 0.8333, 0.6667, 0.2253], ["Ga", 0.8333, 0.1667, 0.2253], ["N", 0.1667, 0.6667, 0.2392], ["N", 0.3333, 1.0, 0.2392], ["N", 0.1667, 0.1667, 0.2392], ["N", 0.3333, 0.5, 0.2392], ["N", 0.5, 0.8333, 0.2392], ["N", 0.5, 0.3333, 0.2392], ["N", 0.6667, 0.6667, 0.2392], ["N", 0.8333, 1.0, 0.2392], ["N", 0.6667, 0.1667, 0.2392], ["N", 0.8333, 0.5, 0.2392], ["N", 0.0, 0.8333, 0.2392], ["N", 1.0, 0.3333, 0.2392], ["H", 0.3333, 1.0, 0.2613], ["H", 0.1667, 0.1667, 0.2613], ["H", 0.3333, 0.5, 0.2613], ["H", 0.5, 0.8333, 0.2613], ["H", 0.6667, 0.6667, 0.2613], ["H", 0.6667, 0.1667, 0.2613], ["H", 0.8333, 0.5, 0.2613], ["H", 0.0, 0.8333, 0.2613], ["H", 1.0, 0.3333, 0.2613], ["Pr", 0.074, 0.7839, 0.7307], ["O", 0.3303, 0.1406, 0.6493], ["O", 0.3976, 0.1786, 0.8008], ["O", 0.7842, 0.3121, 0.697], ["O", 0.8288, 0.3615, 0.9114], ["Pr", 0.375, 0.1637, 0.7482], ["O", 0.8299, 0.853, 0.9084], ["O", 0.1516, 0.8654, 0.961], ["O", 0.0225, 0.9229, 0.8593], ["Zr", 0.8236, 0.8112, 0.6696], ["O", 0.2784, 0.6596, 0.8109], ["O", 0.0317, 0.6126, 0.6975], ["O", 0.0831, 0.3706, 0.7726], ["O", 0.6157, 0.6019, 0.8589], ["Zr", 0.4372, 0.8963, 0.7357], ["O", 0.643, 0.8384, 0.9582], ["O", 0.3358, 0.485, 0.7099], ["O", 0.5256, 0.0224, 0.8264], ["O", 0.682, 0.3484, 0.6474], ["O", 0.1122, 0.1563, 0.8127], ["O", 0.6602, 0.3254, 0.8432], ["O", 0.7309, 0.5404, 0.7044], ["O", 0.6875, 0.8587, 0.6458], ["Pr", 0.6118, 0.628, 0.9349], ["O", 0.9944, 0.729, 0.9054], ["O", 0.1635, 0.3001, 0.9607], ["O", 0.7328, 0.5406, 0.8995], ["O", 0.4453, 0.458, 0.962], ["Zr", 0.736, 0.5059, 0.751], ["Pr", 0.5326, 0.1655, 0.6795], ["Zr", 0.8595, 0.738, 0.876], ["Zr", 0.0738, 0.1799, 0.7606], ["O", 0.3231, 0.8498, 0.9006], ["Pr", 0.7588, 0.1934, 0.8707], ["O", 0.8603, 0.6736, 0.8337], ["Zr", 0.6064, 0.2328, 0.8019], ["O", 0.4821, 0.6956, 0.9052], ["O", 0.8482, 0.665, 0.6483], ["Pr", 0.8397, 0.2657, 0.742], ["O", 0.5957, 0.9934, 0.7052], ["Pr", 0.3673, 0.5357, 0.8717], ["O", 0.33, 0.9878, 0.7152], ["Pr", 0.7083, 0.99, 0.8056], ["O", 0.1758, 0.0755, 0.9109], ["O", 0.12, 0.0169, 0.7594], ["Pr", 0.5923, 0.1823, 0.9392], ["O", 0.3572, 0.6875, 0.6478], ["Pr", 0.0522, 0.1556, 0.8668], ["O", 0.3696, 0.3126, 0.8545], ["Pr", 0.0369, 0.3645, 0.9316], ["Zr", 0.6585, 0.6068, 0.8163], ["O", 0.7892, 0.24, 0.7965], ["O", 0.4376, 0.5109, 0.8096], ["O", 0.508, 0.5078, 0.6533], ["O", 0.9156, 0.1562, 0.904], ["Pr", 0.282, 0.9869, 0.8747], ["Zr", 0.8486, 0.4894, 0.6754], ["Zr", 0.0366, 0.8962, 0.9349], ["Zr", 0.4365, 0.822, 0.9308], ["O", 0.8233, 0.1691, 0.959], ["O", 0.2081, 0.8851, 0.8241], ["Pr", 0.1709, 0.1676, 0.6799], ["Zr", 0.3452, 0.8594, 0.8024], ["O", 0.8217, 0.0475, 0.8474], ["O", 0.9334, 0.8766, 0.705], ["O", 0.5745, 0.566, 0.7449], ["O", 0.0004, 0.523, 0.9598], ["O", 0.8485, 0.6939, 0.9577], ["O", 0.96, 0.996, 0.9595], ["Zr", 0.5228, 0.8343, 0.6739], ["O", 0.4924, 0.0317, 0.7713], ["O", 0.3259, 0.6657, 0.9581], ["O", 0.9837, 0.984, 0.6485], ["O", 0.5147, 0.9865, 0.6479], ["O", 0.7399, 0.7954, 0.7996], ["O", 0.9948, 0.4884, 0.6467], ["O", 0.6604, 0.4521, 0.7939], ["Zr", 0.3054, 0.2888, 0.9347], ["O", 0.5236, 0.8016, 0.7614], ["Zr", 0.7958, 0.0037, 0.9328], ["O", 0.5072, 0.1901, 0.8923], ["Pr", 0.7422, 0.8191, 0.7428], ["O", 0.9111, 0.4936, 0.756], ["O", 0.3718, 0.1803, 0.9587], ["Zr", 0.5161, 0.5028, 0.6973], ["O", 0.2008, 0.3577, 0.9005], ["O", 0.2937, 0.3125, 0.7666], ["O", 0.0583, 0.2159, 0.7193], ["O", 0.6969, 0.4044, 0.9606], ["Pr", 0.0176, 0.4649, 0.8089], ["Pr", 0.0115, 0.8893, 0.8072], ["O", 0.6333, 0.0084, 0.9126], ["Zr", 0.5658, 0.3785, 0.8755], ["O", 0.4756, 0.9727, 0.9618], ["Pr", 0.1854, 0.5294, 0.6808], ["O", 0.8747, 0.7194, 0.7606], ["O", 0.4582, 0.4226, 0.9065], ["O", 0.2498, 0.792, 0.7618], ["O", 0.6362, 0.7435, 0.6947], ["O", 0.858, 0.0569, 0.7638], ["O", 0.1604, 0.3269, 0.6501], ["Pr", 0.3548, 0.5545, 0.7621], ["O", 0.3639, 0.7423, 0.7045], ["Zr", 0.8626, 0.5373, 0.9338], ["Zr", 0.3185, 0.2942, 0.8113], ["O", 0.9996, 0.3497, 0.8495], ["O", 0.6302, 0.2872, 0.7527], ["O", 0.428, 0.2902, 0.7027]]}, "structure_after_r2scan": {"lattice_angstrom": [[9.567, 5.524, 0.0], [-9.567, 5.524, 0.0], [0.0, 0.0, 46.107]], "sites_fractional": [["Ga", 0.0005, 0.4981, 0.6085], ["Ga", 0.1701, 0.8341, 0.6018], ["Ga", 0.0044, 0.003, 0.6096], ["Ga", 0.1713, 0.3344, 0.6112], ["Ga", 0.3412, 0.669, 0.6093], ["Ga", 0.3379, 0.1664, 0.6114], ["Ga", 0.503, 0.5005, 0.614], ["Ga", 0.6703, 0.8354, 0.6074], ["Ga", 0.5032, 0.9963, 0.6095], ["Ga", 0.6691, 0.3376, 0.6093], ["Ga", 0.8359, 0.6635, 0.6086], ["Ga", 0.8357, 0.1678, 0.6016], ["N", 0.1706, 0.6662, 0.5949], ["N", 0.3388, 0.0003, 0.5947], ["N", 0.1708, 0.1674, 0.5958], ["N", 0.3376, 0.5004, 0.5962], ["N", 0.5042, 0.834, 0.5938], ["N", 0.5011, 0.3351, 0.596], ["N", 0.6692, 0.6659, 0.5958], ["N", 0.8388, 0.002, 0.5937], ["N", 0.6673, 0.1673, 0.5949], ["N", 0.8367, 0.5005, 0.5939], ["N", 0.0021, 0.8344, 0.5947], ["N", 0.0049, 0.3336, 0.5944], ["Ga", 0.1676, 0.6652, 0.5519], ["Ga", 0.3358, 0.0025, 0.552], ["Ga", 0.1679, 0.1674, 0.5534], ["Ga", 0.3349, 0.4996, 0.5537], ["Ga", 0.5002, 0.8333, 0.5521], ["Ga", 0.4996, 0.3346, 0.5536], ["Ga", 0.6655, 0.6647, 0.5532], ["Ga", 0.834, 0.9989, 0.5514], ["Ga", 0.6651, 0.1671, 0.552], ["Ga", 0.8333, 0.4999, 0.5522], ["Ga", 0.9985, 0.8333, 0.5518], ["Ga", 0.0029, 0.3348, 0.5518], ["N", 0.0, 0.5, 0.5383], ["N", 0.1667, 0.8333, 0.5383], ["N", 0.0, 0.0, 0.5383], ["N", 0.1667, 0.3333, 0.5383], ["N", 0.3333, 0.6667, 0.5383], ["N", 0.3333, 0.1667, 0.5383], ["N", 0.5, 0.5, 0.5383], ["N", 0.6667, 0.8333, 0.5383], ["N", 0.5, 0.0, 0.5383], ["N", 0.6667, 0.3333, 0.5383], ["N", 0.8333, 0.6667, 0.5383], ["N", 0.8333, 0.1667, 0.5383], ["Ga", 0.0, 0.5, 0.4959], ["Ga", 0.1667, 0.8333, 0.4959], ["Ga", 0.0, 0.0, 0.4959], ["Ga", 0.1667, 0.3333, 0.4959], ["Ga", 0.3333, 0.6667, 0.4959], ["Ga", 0.3333, 0.1667, 0.4959], ["Ga", 0.5, 0.5, 0.4959], ["Ga", 0.6667, 0.8333, 0.4959], ["Ga", 0.5, 0.0, 0.4959], ["Ga", 0.6667, 0.3333, 0.4959], ["Ga", 0.8333, 0.6667, 0.4959], ["Ga", 0.8333, 0.1667, 0.4959], ["N", 0.1667, 0.6667, 0.482], ["N", 0.3333, 1.0, 0.482], ["N", 0.1667, 0.1667, 0.482], ["N", 0.3333, 0.5, 0.482], ["N", 0.5, 0.8333, 0.482], ["N", 0.5, 0.3333, 0.482], ["N", 0.6667, 0.6667, 0.482], ["N", 0.8333, 1.0, 0.482], ["N", 0.6667, 0.1667, 0.482], ["N", 0.8333, 0.5, 0.482], ["N", 0.0, 0.8333, 0.482], ["N", 1.0, 0.3333, 0.482], ["Ga", 0.1667, 0.6667, 0.4395], ["Ga", 0.3333, 1.0, 0.4395], ["Ga", 0.1667, 0.1667, 0.4395], ["Ga", 0.3333, 0.5, 0.4395], ["Ga", 0.5, 0.8333, 0.4395], ["Ga", 0.5, 0.3333, 0.4395], ["Ga", 0.6667, 0.6667, 0.4395], ["Ga", 0.8333, 1.0, 0.4395], ["Ga", 0.6667, 0.1667, 0.4395], ["Ga", 0.8333, 0.5, 0.4395], ["Ga", 0.0, 0.8333, 0.4395], ["Ga", 1.0, 0.3333, 0.4395], ["N", 0.0, 0.5, 0.4257], ["N", 0.1667, 0.8333, 0.4257], ["N", 0.0, 0.0, 0.4257], ["N", 0.1667, 0.3333, 0.4257], ["N", 0.3333, 0.6667, 0.4257], ["N", 0.3333, 0.1667, 0.4257], ["N", 0.5, 0.5, 0.4257], ["N", 0.6667, 0.8333, 0.4257], ["N", 0.5, 0.0, 0.4257], ["N", 0.6667, 0.3333, 0.4257], ["N", 0.8333, 0.6667, 0.4257], ["N", 0.8333, 0.1667, 0.4257], ["Ga", 0.0, 0.5, 0.3832], ["Ga", 0.1667, 0.8333, 0.3832], ["Ga", 0.0, 0.0, 0.3832], ["Ga", 0.1667, 0.3333, 0.3832], ["Ga", 0.3333, 0.6667, 0.3832], ["Ga", 0.3333, 0.1667, 0.3832], ["Ga", 0.5, 0.5, 0.3832], ["Ga", 0.6667, 0.8333, 0.3832], ["Ga", 0.5, 0.0, 0.3832], ["Ga", 0.6667, 0.3333, 0.3832], ["Ga", 0.8333, 0.6667, 0.3832], ["Ga", 0.8333, 0.1667, 0.3832], ["N", 0.1667, 0.6667, 0.3693], ["N", 0.3333, 1.0, 0.3693], ["N", 0.1667, 0.1667, 0.3693], ["N", 0.3333, 0.5, 0.3693], ["N", 0.5, 0.8333, 0.3693], ["N", 0.5, 0.3333, 0.3693], ["N", 0.6667, 0.6667, 0.3693], ["N", 0.8333, 1.0, 0.3693], ["N", 0.6667, 0.1667, 0.3693], ["N", 0.8333, 0.5, 0.3693], ["N", 0.0, 0.8333, 0.3693], ["N", 1.0, 0.3333, 0.3693], ["H", 0.3333, 1.0, 0.3472], ["H", 0.1667, 0.1667, 0.3472], ["H", 0.3333, 0.5, 0.3472], ["H", 0.5, 0.8333, 0.3472], ["H", 0.6667, 0.6667, 0.3472], ["H", 0.6667, 0.1667, 0.3472], ["H", 0.8333, 0.5, 0.3472], ["H", 0.0, 0.8333, 0.3472], ["H", 1.0, 0.3333, 0.3472], ["Ga", 0.9973, 0.5039, 0.9993], ["Ga", 0.1602, 0.8348, 0.0002], ["Ga", 0.9895, 0.9987, 0.9995], ["Ga", 0.1619, 0.3289, 0.0006], ["Ga", 0.3249, 0.6635, 0.9986], ["Ga", 0.3321, 0.1633, 0.9992], ["Ga", 0.4845, 0.4903, 0.0], ["Ga", 0.6552, 0.8289, 0.9992], ["Ga", 0.4889, 0.9904, 0.0017], ["Ga", 0.6657, 0.3439, 0.0012], ["Ga", 0.8285, 0.6688, 0.9985], ["Ga", 0.8253, 0.1649, 0.9996], ["N", 0.1616, 0.6683, 0.0136], ["N", 0.3271, 0.998, 0.0147], ["N", 0.1622, 0.1612, 0.0133], ["N", 0.3235, 0.4978, 0.0143], ["N", 0.4923, 0.8269, 0.0147], ["N", 0.4947, 0.3312, 0.0147], ["N", 0.6573, 0.6615, 0.0121], ["N", 0.823, 0.9974, 0.0137], ["N", 0.6589, 0.1679, 0.0125], ["N", 0.8335, 0.5061, 0.0142], ["N", 0.9913, 0.8337, 0.0139], ["N", 0.9942, 0.333, 0.0127], ["Ga", 0.1665, 0.6671, 0.0558], ["Ga", 0.3322, 1.0, 0.0565], ["Ga", 0.1664, 0.1655, 0.0558], ["Ga", 0.3322, 0.5003, 0.0562], ["Ga", 0.499, 0.8318, 0.0564], ["Ga", 0.499, 0.3329, 0.0565], ["Ga", 0.6656, 0.6659, 0.0553], ["Ga", 0.8319, 0.9994, 0.056], ["Ga", 0.6656, 0.167, 0.0557], ["Ga", 0.8341, 0.5017, 0.0563], ["Ga", 0.9986, 0.8332, 0.056], ["Ga", 0.9994, 0.3337, 0.0557], ["N", 0.0, 0.5, 0.0702], ["N", 0.1667, 0.8333, 0.0702], ["N", 0.0, 0.0, 0.0702], ["N", 0.1667, 0.3333, 0.0702], ["N", 0.3333, 0.6667, 0.0702], ["N", 0.3333, 0.1667, 0.0702], ["N", 0.5, 0.5, 0.0702], ["N", 0.6667, 0.8333, 0.0702], ["N", 0.5, 0.0, 0.0702], ["N", 0.6667, 0.3333, 0.0702], ["N", 0.8333, 0.6667, 0.0702], ["N", 0.8333, 0.1667, 0.0702], ["Ga", 0.0, 0.5, 0.1127], ["Ga", 0.1667, 0.8333, 0.1127], ["Ga", 0.0, 0.0, 0.1127], ["Ga", 0.1667, 0.3333, 0.1127], ["Ga", 0.3333, 0.6667, 0.1127], ["Ga", 0.3333, 0.1667, 0.1127], ["Ga", 0.5, 0.5, 0.1127], ["Ga", 0.6667, 0.8333, 0.1127], ["Ga", 0.5, 0.0, 0.1127], ["Ga", 0.6667, 0.3333, 0.1127], ["Ga", 0.8333, 0.6667, 0.1127], ["Ga", 0.8333, 0.1667, 0.1127], ["N", 0.1667, 0.6667, 0.1265], ["N", 0.3333, 1.0, 0.1265], ["N", 0.1667, 0.1667, 0.1265], ["N", 0.3333, 0.5, 0.1265], ["N", 0.5, 0.8333, 0.1265], ["N", 0.5, 0.3333, 0.1265], ["N", 0.6667, 0.6667, 0.1265], ["N", 0.8333, 1.0, 0.1265], ["N", 0.6667, 0.1667, 0.1265], ["N", 0.8333, 0.5, 0.1265], ["N", 0.0, 0.8333, 0.1265], ["N", 1.0, 0.3333, 0.1265], ["Ga", 0.1667, 0.6667, 0.169], ["Ga", 0.3333, 1.0, 0.169], ["Ga", 0.1667, 0.1667, 0.169], ["Ga", 0.3333, 0.5, 0.169], ["Ga", 0.5, 0.8333, 0.169], ["Ga", 0.5, 0.3333, 0.169], ["Ga", 0.6667, 0.6667, 0.169], ["Ga", 0.8333, 1.0, 0.169], ["Ga", 0.6667, 0.1667, 0.169], ["Ga", 0.8333, 0.5, 0.169], ["Ga", 0.0, 0.8333, 0.169], ["Ga", 1.0, 0.3333, 0.169], ["N", 0.0, 0.5, 0.1829], ["N", 0.1667, 0.8333, 0.1829], ["N", 0.0, 0.0, 0.1829], ["N", 0.1667, 0.3333, 0.1829], ["N", 0.3333, 0.6667, 0.1829], ["N", 0.3333, 0.1667, 0.1829], ["N", 0.5, 0.5, 0.1829], ["N", 0.6667, 0.8333, 0.1829], ["N", 0.5, 0.0, 0.1829], ["N", 0.6667, 0.3333, 0.1829], ["N", 0.8333, 0.6667, 0.1829], ["N", 0.8333, 0.1667, 0.1829], ["Ga", 0.0, 0.5, 0.2253], ["Ga", 0.1667, 0.8333, 0.2253], ["Ga", 0.0, 0.0, 0.2253], ["Ga", 0.1667, 0.3333, 0.2253], ["Ga", 0.3333, 0.6667, 0.2253], ["Ga", 0.3333, 0.1667, 0.2253], ["Ga", 0.5, 0.5, 0.2253], ["Ga", 0.6667, 0.8333, 0.2253], ["Ga", 0.5, 0.0, 0.2253], ["Ga", 0.6667, 0.3333, 0.2253], ["Ga", 0.8333, 0.6667, 0.2253], ["Ga", 0.8333, 0.1667, 0.2253], ["N", 0.1667, 0.6667, 0.2392], ["N", 0.3333, 1.0, 0.2392], ["N", 0.1667, 0.1667, 0.2392], ["N", 0.3333, 0.5, 0.2392], ["N", 0.5, 0.8333, 0.2392], ["N", 0.5, 0.3333, 0.2392], ["N", 0.6667, 0.6667, 0.2392], ["N", 0.8333, 1.0, 0.2392], ["N", 0.6667, 0.1667, 0.2392], ["N", 0.8333, 0.5, 0.2392], ["N", 0.0, 0.8333, 0.2392], ["N", 1.0, 0.3333, 0.2392], ["H", 0.3333, 1.0, 0.2613], ["H", 0.1667, 0.1667, 0.2613], ["H", 0.3333, 0.5, 0.2613], ["H", 0.5, 0.8333, 0.2613], ["H", 0.6667, 0.6667, 0.2613], ["H", 0.6667, 0.1667, 0.2613], ["H", 0.8333, 0.5, 0.2613], ["H", 0.0, 0.8333, 0.2613], ["H", 1.0, 0.3333, 0.2613], ["Pr", 0.0836, 0.7913, 0.7311], ["O", 0.3362, 0.1412, 0.6499], ["O", 0.4065, 0.1832, 0.8009], ["O", 0.7864, 0.3137, 0.6978], ["O", 0.7995, 0.3404, 0.9109], ["Pr", 0.381, 0.1642, 0.7487], ["O", 0.811, 0.8381, 0.9082], ["O", 0.1406, 0.8563, 0.9616], ["O", 0.0106, 0.9176, 0.8599], ["Zr", 0.8287, 0.8141, 0.6701], ["O", 0.2761, 0.6576, 0.8123], ["O", 0.0359, 0.6104, 0.6985], ["O", 0.0901, 0.3677, 0.7709], ["O", 0.5998, 0.5849, 0.8579], ["Zr", 0.4438, 0.8972, 0.7376], ["O", 0.6336, 0.8225, 0.9585], ["O", 0.3397, 0.4837, 0.7098], ["O", 0.5155, 0.9922, 0.8318], ["O", 0.6847, 0.3483, 0.6481], ["O", 0.1033, 0.1385, 0.8108], ["O", 0.652, 0.3108, 0.8438], ["O", 0.7361, 0.5433, 0.7047], ["O", 0.6912, 0.8615, 0.6465], ["Pr", 0.5917, 0.6203, 0.9302], ["O", 0.9789, 0.7154, 0.9055], ["O", 0.1504, 0.2965, 0.961], ["O", 0.7165, 0.5318, 0.8996], ["O", 0.4402, 0.4545, 0.9614], ["Zr", 0.7467, 0.5092, 0.7506], ["Pr", 0.537, 0.1657, 0.6807], ["Zr", 0.8509, 0.7297, 0.8758], ["Zr", 0.0748, 0.1723, 0.7591], ["O", 0.299, 0.853, 0.9034], ["Pr", 0.6938, 0.1358, 0.8724], ["O", 0.8505, 0.6683, 0.8338], ["Zr", 0.6192, 0.2504, 0.8007], ["O", 0.4433, 0.6763, 0.9038], ["O", 0.8523, 0.6675, 0.6488], ["Pr", 0.8521, 0.2702, 0.7424], ["O", 0.5985, 0.9962, 0.7061], ["Pr", 0.3334, 0.5078, 0.8684], ["O", 0.336, 0.9878, 0.7164], ["Pr", 0.6998, 0.9918, 0.8025], ["O", 0.1632, 0.0659, 0.912], ["O", 0.1235, 0.0135, 0.7581], ["Pr", 0.5652, 0.1688, 0.9387], ["O", 0.3602, 0.6902, 0.6486], ["Pr", 0.0367, 0.1515, 0.8654], ["O", 0.3532, 0.2931, 0.8541], ["Pr", 0.0078, 0.339, 0.9305], ["Zr", 0.6531, 0.6073, 0.8157], ["O", 0.797, 0.2462, 0.7965], ["O", 0.4305, 0.5005, 0.8091], ["O", 0.5125, 0.5091, 0.6536], ["O", 0.8862, 0.1356, 0.9024], ["Pr", 0.2658, 0.9898, 0.874], ["Zr", 0.8537, 0.4899, 0.676], ["Zr", 0.0266, 0.8828, 0.9346], ["Zr", 0.4106, 0.8093, 0.93], ["O", 0.8154, 0.1551, 0.9593], ["O", 0.2025, 0.8836, 0.8249], ["Pr", 0.1771, 0.1738, 0.6797], ["Zr", 0.3438, 0.8577, 0.8051], ["O", 0.8178, 0.0669, 0.8443], ["O", 0.9379, 0.8761, 0.7055], ["O", 0.5792, 0.564, 0.7455], ["O", 0.9853, 0.5068, 0.9588], ["O", 0.8307, 0.6768, 0.9575], ["O", 0.9485, 0.9828, 0.9593], ["Zr", 0.5271, 0.8376, 0.6752], ["O", 0.5093, 0.0334, 0.7745], ["O", 0.3116, 0.6611, 0.9594], ["O", 0.9898, 0.9888, 0.6492], ["O", 0.5165, 0.9882, 0.6488], ["O", 0.7403, 0.8006, 0.8004], ["O", 0.0006, 0.4908, 0.6472], ["O", 0.6715, 0.4586, 0.794], ["Zr", 0.289, 0.2809, 0.9346], ["O", 0.5295, 0.7996, 0.7619], ["Zr", 0.7811, 0.9872, 0.9331], ["O", 0.4908, 0.1767, 0.8914], ["Pr", 0.7469, 0.8177, 0.743], ["O", 0.9192, 0.497, 0.7571], ["O", 0.3596, 0.1732, 0.9592], ["Zr", 0.5202, 0.5021, 0.6976], ["O", 0.1817, 0.3385, 0.9019], ["O", 0.293, 0.3047, 0.7658], ["O", 0.0593, 0.2158, 0.7184], ["O", 0.684, 0.384, 0.9612], ["Pr", 0.0349, 0.4634, 0.8082], ["Pr", 0.0034, 0.8832, 0.8069], ["O", 0.6094, 0.9868, 0.9137], ["Zr", 0.5544, 0.3708, 0.8746], ["O", 0.4673, 0.9638, 0.9625], ["Pr", 0.1918, 0.535, 0.6811], ["O", 0.8817, 0.7225, 0.7615], ["O", 0.442, 0.4041, 0.9058], ["O", 0.2575, 0.8007, 0.7632], ["O", 0.6412, 0.7458, 0.6954], ["O", 0.8577, 0.0567, 0.762], ["O", 0.1661, 0.3336, 0.6506], ["Pr", 0.361, 0.5493, 0.7611], ["O", 0.3698, 0.7433, 0.7061], ["Zr", 0.8419, 0.5186, 0.9335], ["Zr", 0.3085, 0.2839, 0.8107], ["O", 0.0914, 0.3782, 0.8469], ["O", 0.6356, 0.2909, 0.7526], ["O", 0.4302, 0.2892, 0.7035]]}, "definitions": "The barrier for holes is the channel's valence edge less the insulator's, and that for electrons is the insulator's conduction edge less the channel's. By our own rule, the glass's valence edge passes over one filled level for every 20 anions, which in oxides usually puts it 0.2 to 0.7 eV under the highest, and with nitrogen can put it further. Its conduction edge passes over up to as many empty levels that are spread over fewer than ten atoms.", "run_times": ["r²SCAN and HSE06 on the channel's crystal in our DFT code (4 atoms): 11 s on 16 vCPUs (Intel Xeon).", "melt, quench and vibrations of the glass with PET-MAD, 6 runs (99 atoms): 1,091 to 2,233 s each on 4 vCPUs (AMD EPYC, Intel Xeon).", "r²SCAN relaxation of the glass in our DFT code, 6 runs (99 atoms): 152 to 2,165 s each on 16 vCPUs (AMD EPYC, Intel Xeon).", "levels of the glass in our DFT code, once with HSE06 and twice with dielectric-dependent PBE0, 6 runs (99 atoms): 219 to 411 s each on 16 vCPUs (AMD EPYC, Intel Xeon).", "melt and quench of the insulator on the channel with PET-MAD, 10 runs (276 atoms): 781 to 1,688 s each on 16 vCPUs (AMD EPYC, Intel Xeon).", "r²SCAN relaxation of the stack in our DFT code, 10 runs (366 atoms): 425 to 1,425 s each on 16 vCPUs (Intel Xeon)."]}